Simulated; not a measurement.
{"formula": "Rh3Pt4", "space_group": "Immm", "property": "magnetic moments under pressure", "method": {"name": "r²SCAN, from cells of slightly less and more volume with the shape and atoms relaxed, at 0 K", "program": "dft", "known_error": "In our tests of r²SCAN on three strongly magnetic metals, the net moment's fall with pressure was within 12% of the measured one in two of them, but three times too small in YFe₂, and in 29 crystals whose d ln m/d ln V was 1 or more, another meta-GGA found no magnetic order in half, and typically differed by a factor of two in the rest."}, "notes": ["The values leave out spin–orbit coupling.", "The remaining notes are on the crystal's structure and ground state.", "The magnetic orders were compared without spin–orbit coupling, which is strong on Rh, and can change which is lowest."], "caution": "The crystal's structure or ground state is in some doubt; see the notes after the results.", "structure": {"cell": {"a": 2.743, "b": 3.891, "c": 19.246}, "sites": [["Rh", "2a", 0, 0, 0], ["Rh", "4i", 0, 0, 0.1418], ["Pt", "4i", 0, 0, 0.2869], ["Pt", "4i", 0, 0, 0.429]], "relaxed_in": "r²SCAN", "starting_structure": "a calculated one from the Alexandria database"}, "values": {"log_moment_slope_with_log_volume": 15.4, "hydrostatic_bulk_modulus_GPa": 240}, "ground_state": {"method": "r²SCAN", "program": "dft", "energy_above_hull_meV_per_atom": 9, "magnetic_order": "ferromagnetic", "kind_of_order_is_decided_in_this_method": false}, "notes_on_the_results": {"notes": ["With 2% less and more volume (steps of 0.02 in ln V), and the shape and atoms relaxed, in the same magnetic order, the pressure changes by +5.08 and −4.52 GPa, which is a bulk modulus of 240 GPa. Each 1% of volume changes a by 0.26%, b by 0.44% and c by 0.29%.", "The integral of the spin density's size, which is 0.46 μB per atom, changes by −35.28% when squeezed and by +26.20% when stretched, so d ln m/d ln V is 15.37. The net moment changes by −1.039 and +0.767 μB per formula unit.", "The remaining notes are on the crystal's structure and ground state.", "The magnetic order is undecided, since the lowest states are too close to rank with confidence. DFT often gives a metal weak moments that the real one lacks, so this one's may not be real.", "Spin–orbit coupling takes the ground state's largest spin moment from 0.76 to 0.53 μB."]}, "run_times": {"this_property": ["r²SCAN relaxation in a fixed cell, 10 runs (7 atoms, 1,280 k-points, spin-polarised): from 28 s (2 steps) to 68 s (3 steps) on 16 vCPUs (Intel Xeon), summing to 7.9 min."]}}